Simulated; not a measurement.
{"material": "amorphous SiO₂/largely crystalline HfO₂ with an oxide layer of 50% La and 50% Lu", "family": "dipole layers between amorphous silica and largely crystalline hafnia", "design": {"dopant": "La", "codopant": "Lu", "share": 50}, "added_cations_1e14_per_cm2": {"La": 3.63, "Lu": 3.63}, "method": "Learned potentials made this structure. NEP89 quenched the two films, and PET-MAD relaxed them, and then, with every mass set to 25 u, melted the middle of the stack at 5000 K, held it at 3200 K for 4.5 ps, cooled it to 1400 K in 9 ps and then to 100 K, and relaxed it. r²SCAN at 500 eV (PAW, Γ point, dipole correction) then relaxed it for up to 12 steps, towards 0.12 eV/Å. Atoms tagged 0 stayed where the potentials put them, and those tagged 2 moved as one body. The undoped stacks' and crystalline oxides' values were calculated beforehand in the DFT code, with the same PAW files. A threshold shift is the vacuum step of a blank, which is the same stack with a layer of HfO₂, less this stack's.", "check_against_measurements": "This method missed its check: for six elements, differences between mean shifts were 0.32 V off, where 0.25 was allowed and predicting no change gives 0.44. That supports a large change's direction, and not its size. The other quantities are unchecked. No measured shift was compared for Lu.", "limits": "There is no silicon channel, gate metal or fixed charge, and the layer was put at the interface by hand. The potentials have no explicit long-range electrostatics. PET-MAD's energies favour large dipoles more than r²SCAN's do, so it probably exaggerates differences between layers. The slab's free faces can set its gap. The melt's height is fixed by an assumed volume for each oxide, which the added thickness mostly repeats.", "note": "This is one small glass. Its step scatters from glass to glass by 0.6 to 1.2 V, depending on the layer, so only the mean of many is a prediction. A state's shares are as the DFT code divides it among the atoms, and another division would give other shares.", "zero_of_the_shifts": "The blank only adds HfO₂ to HfO₂, which should shift nothing, yet its vacuum step lies 0.26 ± 0.05 V from that of the stack with no layer, for an unknown cause. So the zero of these shifts is unsure by about that much, and those from the blank were mostly more negative than the measured ones.", "threshold_shift_of_all_cells_V": {"mean": -0.413, "standard_error": 0.068, "cells": 128, "mean_from_the_stack_with_no_layer": -0.148}, "r2SCAN": {"vacuum_step_hafnia_less_silica_eV": -0.383, "slab_gap_eV": 4.053, "highest_filled_state_shares": {"O": 0.95, "Si": 0.0, "Hf": 0.05, "Lu": 0.0, "La": 0.0}, "lowest_empty_state_shares": {"O": 0.59, "Si": 0.14, "Hf": 0.03, "Lu": 0.08, "La": 0.17}, "threshold_shift_V": -1.176, "largest_force_left_eV_per_angstrom": 0.445, "dopants": {"La": {"effective_coordination_number": 4.99, "oxygen_bond_angstrom": 2.432, "share_of_its_oxygens_on_Si": 0.32, "share_of_its_oxygens_on_Hf": 0.89}, "Lu": {"effective_coordination_number": 4.92, "oxygen_bond_angstrom": 2.203, "share_of_its_oxygens_on_Si": 0.42, "share_of_its_oxygens_on_Hf": 0.68}}, "Si_O_Si_bridges": 41, "oxygens_on_one_Si": 14, "O_O_bonds": 0}, "structure_from_the_learned_potentials": {"cell_angstrom": [10.5, 10.5, 29.0], "elements": "O O Si O O O O Si Si O O Si O O O Si O O Si Si Si O O Si O O O Si O O Si Si O O O O O Si Si O O O Si Si O O Si O O Si O O O O O O O O O Si O Si Si O O O O Si Si O O Si O Hf O Hf O Hf Hf O O Hf Hf O O O O Hf O O O O O O O Hf O Hf O Hf O Hf O O Hf O O Hf O O O Hf O Hf O O O O O Hf O O O Hf O O O O Hf Hf O Hf Hf Hf O O O Hf O O O O O Hf Lu Lu O O O O La O O O O La Lu O O Lu O O La La", "tags": "01110100010100111001001000001100110001001010111011101010000110101111011111221112112122221122211211111212211122222222111112111212122112122221122211111111111111111111", "positions_angstrom": [[2.293, 9.936, 7.092], [8.098, 0.32, 9.676], [5.391, 8.083, 11.291], [2.672, 4.901, 11.186], [10.026, 10.475, 7.297], [8.373, 6.045, 10.064], [7.614, 9.796, 5.988], [3.198, 8.731, 6.498], [0.568, 2.601, 8.565], [3.814, 9.527, 13.588], [9.346, 1.275, 5.2], [3.3, 9.741, 11.995], [1.461, 1.271, 8.573], [9.196, 4.045, 5.332], [8.084, 2.132, 11.587], [7.107, 6.724, 9.327], [9.288, 8.906, 16.112], [6.15, 9.936, 8.144], [1.002, 10.329, 7.992], [7.805, 2.387, 13.274], [3.392, 6.002, 7.374], [3.493, 7.612, 7.65], [6.351, 3.213, 16.607], [0.441, 7.893, 5.697], [5.853, 1.203, 6.182], [0.282, 7.858, 7.339], [1.754, 5.787, 7.44], [6.083, 5.442, 6.639], [5.977, 6.762, 10.553], [6.304, 9.358, 10.789], [0.398, 6.431, 8.149], [9.341, 2.633, 6.121], [10.125, 5.444, 11.762], [4.013, 3.049, 10.278], [2.081, 8.043, 5.426], [0.166, 2.857, 7.023], [4.703, 9.292, 6.016], [3.023, 4.141, 9.733], [6.062, 10.117, 6.528], [10.09, 9.16, 5.116], [8.194, 4.115, 18.235], [6.029, 2.026, 8.643], [3.24, 6.678, 16.43], [9.2, 10.286, 5.892], [0.8, 9.46, 9.385], [1.527, 3.739, 9.188], [0.396, 9.473, 10.942], [9.614, 5.577, 7.554], [10.035, 0.306, 11.346], [2.816, 4.543, 12.804], [9.797, 2.359, 9.572], [6.267, 6.156, 8.082], [5.615, 7.716, 12.884], [4.55, 5.86, 6.173], [1.683, 9.54, 11.923], [10.116, 6.56, 5.186], [7.469, 5.895, 5.866], [5.995, 3.833, 6.643], [8.076, 2.392, 7.101], [7.114, 9.607, 9.362], [3.84, 8.405, 11.158], [9.087, 5.544, 5.977], [9.043, 1.325, 10.547], [3.85, 4.76, 8.344], [8.114, 6.566, 13.251], [1.414, 4.985, 13.59], [7.758, 8.178, 8.996], [9.765, 6.591, 10.762], [6.465, 2.39, 7.125], [8.123, 0.987, 13.994], [0.476, 6.615, 9.694], [4.839, 8.389, 14.224], [6.402, 4.588, 20.219], [9.866, 0.307, 16.678], [4.656, 0.523, 21.874], [8.148, 1.785, 23.453], [4.684, 4.665, 18.289], [1.228, 5.984, 19.741], [10.151, 3.29, 18.641], [6.394, 2.936, 23.882], [4.668, 10.125, 17.842], [4.786, 0.423, 19.678], [9.894, 4.371, 22.351], [6.319, 5.226, 15.023], [4.655, 5.773, 21.869], [9.901, 0.495, 23.827], [1.144, 0.529, 21.87], [4.65, 7.033, 23.45], [2.844, 4.566, 20.144], [1.52, 2.222, 18.932], [9.903, 8.186, 23.88], [8.151, 8.501, 22.067], [4.652, 8.5, 22.062], [4.328, 2.242, 18.971], [10.144, 6.875, 18.706], [4.648, 1.785, 23.453], [0.869, 10.233, 17.846], [10.158, 7.068, 16.618], [3.058, 2.374, 16.428], [9.911, 5.608, 13.703], [6.65, 1.664, 19.668], [1.145, 1.786, 23.452], [0.885, 0.644, 15.335], [1.144, 3.253, 22.061], [1.147, 7.036, 23.447], [1.166, 4.633, 18.105], [3.829, 7.483, 15.091], [4.568, 6.165, 19.642], [6.404, 0.495, 23.825], [4.647, 3.247, 22.058], [2.897, 5.743, 23.812], [9.9, 9.623, 22.354], [8.143, 5.779, 21.87], [2.896, 4.366, 22.348], [8.145, 3.252, 22.063], [1.139, 5.776, 21.867], [9.858, 2.366, 16.832], [1.723, 7.268, 16.665], [9.984, 4.632, 20.226], [7.854, 4.598, 16.153], [10.274, 7.372, 14.459], [2.898, 8.183, 23.878], [8.638, 3.699, 13.962], [2.956, 3.558, 18.208], [2.808, 7.134, 19.813], [6.398, 5.744, 23.826], [6.284, 3.04, 13.073], [6.398, 8.185, 23.884], [1.01, 0.449, 19.777], [6.403, 9.619, 22.356], [8.156, 0.528, 21.872], [6.178, 3.297, 18.664], [8.158, 0.307, 19.77], [6.396, 4.37, 22.353], [8.158, 10.444, 17.831], [9.895, 2.937, 23.88], [2.898, 0.494, 23.821], [8.149, 7.033, 23.454], [2.897, 2.935, 23.878], [2.886, 10.223, 20.149], [6.413, 9.704, 20.18], [1.15, 8.503, 22.056], [9.894, 5.745, 23.822], [2.901, 9.619, 22.353], [4.635, 3.771, 15.115], [5.478, 1.812, 10.639], [9.911, 5.111, 15.788], [6.347, 7.086, 19.358], [8.031, 6.472, 16.96], [3.192, 5.046, 16.185], [1.145, 3.03, 15.164], [9.68, 1.699, 19.711], [9.87, 8.185, 11.32], [2.984, 3.084, 13.59], [4.298, 7.133, 17.586], [8.457, 8.807, 13.91], [6.37, 5.353, 12.97], [4.021, 0.502, 11.397], [4.24, 5.198, 13.293], [8.16, 5.917, 19.582], [9.905, 9.725, 20.258], [6.107, 8.884, 15.078], [6.424, 8.476, 17.499], [2.799, 10.416, 16.442]]}, "structure_after_r2SCAN": {"cell_angstrom": [10.5, 10.5, 29.0], "elements": "O O Si O O O O Si Si O O Si O O O Si O O Si Si Si O O Si O O O Si O O Si Si O O O O O Si Si O O O Si Si O O Si O O Si O O O O O O O O O Si O Si Si O O O O Si Si O O Si O Hf O Hf O Hf Hf O O Hf Hf O O O O Hf O O O O O O O Hf O Hf O Hf O Hf O O Hf O O Hf O O O Hf O Hf O O O O O Hf O O O Hf O O O O Hf Hf O Hf Hf Hf O O O Hf O O O O O Hf Lu Lu O O O O La O O O O La Lu O O Lu O O La La", "tags": "01110100010100111001001000001100110001001010111011101010000110101111011111221112112122221122211211111212211122222222111112111212122112122221122211111111111111111111", "positions_angstrom": [[2.293, 9.936, 7.092], [8.123, 0.354, 9.64], [5.392, 8.128, 11.219], [2.678, 5.23, 10.963], [10.026, 10.475, 7.297], [8.353, 5.981, 9.965], [7.614, 9.796, 5.988], [3.198, 8.731, 6.498], [0.568, 2.601, 8.565], [3.857, 9.763, 13.274], [9.346, 1.275, 5.2], [3.248, 9.771, 11.736], [1.461, 1.271, 8.573], [9.196, 4.045, 5.332], [8.186, 2.061, 11.677], [7.12, 6.753, 9.29], [8.927, 9.297, 15.855], [6.15, 9.936, 8.144], [1.002, 10.329, 7.992], [7.768, 2.507, 13.269], [3.392, 6.002, 7.374], [3.493, 7.612, 7.65], [6.288, 3.432, 16.293], [0.441, 7.893, 5.697], [5.853, 1.203, 6.182], [0.282, 7.858, 7.339], [1.754, 5.787, 7.44], [6.083, 5.442, 6.639], [6.017, 6.812, 10.518], [6.326, 9.419, 10.773], [0.398, 6.431, 8.149], [9.341, 2.633, 6.121], [10.018, 5.344, 11.739], [3.984, 3.194, 10.369], [2.081, 8.043, 5.426], [0.166, 2.857, 7.023], [4.703, 9.292, 6.016], [3.002, 4.234, 9.699], [6.062, 10.117, 6.528], [10.09, 9.16, 5.116], [8.025, 4.437, 17.961], [6.029, 2.026, 8.643], [3.069, 7.015, 16.15], [9.2, 10.286, 5.892], [0.778, 9.434, 9.348], [1.524, 3.741, 9.178], [0.359, 9.385, 10.894], [9.614, 5.577, 7.554], [9.989, 0.199, 11.344], [2.893, 4.97, 12.579], [9.822, 2.35, 9.605], [6.267, 6.156, 8.082], [5.641, 7.874, 12.802], [4.55, 5.86, 6.173], [1.662, 9.448, 11.835], [10.116, 6.56, 5.186], [7.469, 5.895, 5.866], [5.995, 3.833, 6.643], [8.076, 2.392, 7.101], [7.137, 9.645, 9.35], [3.852, 8.42, 10.984], [9.087, 5.544, 5.977], [9.073, 1.301, 10.562], [3.85, 4.76, 8.344], [8.195, 6.809, 13.053], [1.617, 5.687, 13.353], [7.783, 8.207, 8.989], [9.73, 6.482, 10.705], [6.465, 2.39, 7.125], [8.195, 1.222, 14.192], [0.487, 6.539, 9.693], [4.769, 8.625, 14.022], [6.194, 4.977, 19.833], [9.403, 0.863, 16.052], [4.466, 0.88, 21.471], [7.958, 2.142, 23.05], [4.554, 4.983, 17.87], [1.093, 6.364, 19.377], [10.003, 3.646, 18.314], [6.204, 3.293, 23.478], [4.485, 10.5, 17.469], [4.583, 0.79, 19.305], [9.704, 4.728, 21.947], [6.328, 5.473, 14.822], [4.465, 6.13, 21.465], [9.711, 0.852, 23.424], [0.955, 0.886, 21.466], [4.46, 7.39, 23.047], [2.678, 4.9, 19.754], [1.325, 2.519, 18.42], [9.714, 8.543, 23.477], [7.961, 8.858, 21.663], [4.463, 8.857, 21.658], [4.145, 2.598, 18.615], [10.019, 7.344, 18.452], [4.459, 2.142, 23.05], [0.443, 10.638, 17.392], [9.954, 7.566, 16.422], [2.965, 2.747, 16.085], [10.149, 6.218, 13.559], [6.432, 2.057, 19.424], [0.956, 2.143, 23.048], [0.665, 1.211, 14.988], [0.955, 3.61, 21.657], [0.957, 7.393, 23.043], [0.991, 4.991, 17.737], [3.691, 7.745, 14.793], [4.45, 6.492, 19.249], [6.215, 0.852, 23.421], [4.458, 3.604, 21.655], [2.707, 6.1, 23.409], [9.711, 9.98, 21.95], [7.954, 6.136, 21.466], [2.706, 4.723, 21.944], [7.955, 3.609, 21.659], [0.95, 6.133, 21.463], [9.506, 2.941, 16.414], [1.575, 7.632, 16.408], [9.828, 5.006, 19.834], [7.883, 4.771, 15.872], [10.276, 8.017, 14.213], [2.708, 8.54, 23.475], [8.42, 3.919, 13.835], [2.79, 3.92, 17.871], [2.683, 7.466, 19.476], [6.209, 6.1, 23.423], [6.22, 2.981, 12.914], [6.208, 8.542, 23.48], [0.759, 0.764, 19.33], [6.214, 9.976, 21.952], [7.966, 0.885, 21.468], [6.014, 3.627, 18.322], [7.969, 0.738, 19.389], [6.207, 4.727, 21.949], [7.898, 11.051, 17.427], [9.706, 3.294, 23.477], [2.708, 0.851, 23.417], [7.96, 7.39, 23.051], [2.707, 3.292, 23.475], [2.663, 10.596, 19.698], [6.247, 10.067, 19.734], [0.96, 8.86, 21.653], [9.705, 6.102, 23.419], [2.711, 9.976, 21.95], [4.57, 4.092, 14.932], [5.376, 1.856, 10.636], [9.901, 5.571, 15.427], [6.202, 7.453, 19.012], [8.037, 6.74, 16.708], [3.024, 5.386, 15.882], [1.084, 3.5, 14.87], [9.532, 2.089, 19.417], [9.854, 8.092, 11.234], [2.86, 3.503, 13.339], [4.159, 7.46, 17.276], [8.23, 9.031, 13.642], [6.593, 5.393, 12.816], [3.816, 0.526, 10.999], [4.418, 5.4, 12.978], [8.006, 6.282, 19.195], [9.662, 10.076, 19.85], [5.985, 9.219, 14.871], [6.261, 8.933, 17.245], [2.454, 10.802, 16.234]]}, "run_times": ["melt and quench of 2 cells with the learned potential PET-MAD, 64 runs (164 atoms): 2,017 to 5,329 s each on 4 vCPUs (AMD EPYC, Intel Xeon).", "r²SCAN relaxation, 128 runs (164 atoms): 129 to 757 s each on 16 vCPUs (AMD EPYC, Intel Xeon).", "HSE06 single point, 4 runs (164 atoms): 446 to 732 s each on 16 vCPUs (AMD EPYC, Intel Xeon)."]}